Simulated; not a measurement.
{"material": "amorphous Mg₀.₆B₀.₄O₁.₂ on 4H-SiC", "family": "amorphous insulators on GaN and silicon carbide", "design": {"channel": "4H-SiC", "host": "Mg", "guest": "B", "share": 0.4, "nitrogen": 0}, "what": "one periodic stack of amorphous Mg₀.₆B₀.₄O₁.₂ and 4H-SiC(0001), with two interfaces", "formula": "Mg33B22C120H24O78Si120", "method": "Quenched from the melt with the learned potential PET-MAD, and partly relaxed in r²SCAN with the channel's inner planes held. The barriers use this stack's line-up, HSE06 edges for the channel, and dielectric-dependent PBE0 edges for the vibrating glass. The channel is two mirrored halves, whose backs are capped with hydrogen and face each other across a gap.", "check_against_measurements": {"summary": "Barriers for holes were compared with 18 photoemission values from three groups, mostly of simple oxides on GaN. A change of insulator within one group's values was 0.63 eV off, against 1.03 eV for predicting no change, but among the metal oxides alone it was hardly better than predicting no change. Barriers for electrons failed the same check (1.6 eV off, no better than no change), and oxynitrides, the interface's own dipole and the other properties are unchecked.", "properties": {"barrier for holes": {"bar": "missed, with an error in a change of 0.63 eV, where 0.5 was allowed and predicting no change gives 1.03", "least_change_taken_as_resolved": "0.65 eV"}}, "failed": {"barrier for electrons": "an error in a change of 1.63 eV, against a bar of 0.50 and 1.60 for predicting no change"}}, "known_limit": "Against 12 measured cases on GaN and SiC, ten of this method's conduction edges were within about 0.8 eV, as often high as low. MgO's was about 3 eV too low, and that of an oxide of Al and Ti 1.5 eV too high. So a change in the barrier for electrons between insulators was no better than predicting none.", "caveats": ["By our own rule, a cell is partly crystallised if its cations' strongest Bragg peak is over half a perfect crystal's. Glassy ones have 0.15 to 0.4 of it, and some lie between.", "The hybrid's gaps of these glasses can miss those of real films by about 2 eV either way. Silica's is 9.9 eV against a measured 8.9 (Afanas'ev and Stesmans, 2000), and MgO's barriers on GaN are 2.3 eV for holes and 0.1 for electrons, against a measured 1.2 and 2.8 (Supardan and colleagues, 2019)."], "why_null": "On GaN, this method put the conduction edge about 3 eV too low for MgO, and 1.5 eV too high for an oxide of Al and Ti, so it gives no barrier for electrons for insulators like those.", "quench_ps": 14.4, "partly_crystallised": false, "strongest_bragg_peak_of_the_cations": 0.192, "barriers_ev": {"electrons": null, "holes": 3.739}, "r2scan_gap_at_one_k_point_ev": 2.825, "largest_force_left_ev_angstrom": 0.063, "structure_from_learned_potential": {"lattice_angstrom": [[9.228, 5.328, 0.0], [-9.228, 5.328, 0.0], [0.0, 0.0, 47.704]], "sites_fractional": [["Si", 0.0043, 0.506, 0.576], ["Si", 0.1707, 0.8346, 0.5748], ["Si", 0.002, 0.9997, 0.5737], ["Si", 0.1673, 0.3374, 0.5762], ["Si", 0.3354, 0.6698, 0.5747], ["Si", 0.334, 0.1695, 0.5743], ["Si", 0.5008, 0.5003, 0.575], ["Si", 0.6649, 0.8381, 0.5744], ["Si", 0.5024, 0.0066, 0.5725], ["Si", 0.6691, 0.3372, 0.5749], ["Si", 0.838, 0.6752, 0.573], ["Si", 0.8365, 0.1696, 0.5761], ["C", 0.1692, 0.669, 0.5613], ["C", 0.3333, 0.0024, 0.5608], ["C", 0.1659, 0.1692, 0.562], ["C", 0.3355, 0.5018, 0.5618], ["C", 0.5008, 0.837, 0.561], ["C", 0.5016, 0.3356, 0.5613], ["C", 0.667, 0.6701, 0.5619], ["C", 0.8344, 0.0006, 0.5619], ["C", 0.6711, 0.1717, 0.5612], ["C", 0.8363, 0.5056, 0.5621], ["C", 0.005, 0.8362, 0.5605], ["C", 0.0018, 0.3377, 0.5621], ["Si", 0.1668, 0.6666, 0.5219], ["Si", 0.3329, 0.0002, 0.5215], ["Si", 0.1662, 0.1673, 0.5221], ["Si", 0.3332, 0.4998, 0.5221], ["Si", 0.5001, 0.8337, 0.5215], ["Si", 0.5001, 0.3336, 0.5218], ["Si", 0.6663, 0.6671, 0.5218], ["Si", 0.8334, 0.0002, 0.522], ["Si", 0.6679, 0.168, 0.5218], ["Si", 0.834, 0.5008, 0.5221], ["Si", 0.0011, 0.8337, 0.5213], ["Si", 0.0004, 0.3343, 0.5224], ["C", 0.1667, 0.5, 0.5086], ["C", 0.3333, 0.8333, 0.5086], ["C", 0.1667, 1.0, 0.5086], ["C", 0.3333, 0.3333, 0.5086], ["C", 0.5, 0.6667, 0.5086], ["C", 0.5, 0.1667, 0.5086], ["C", 0.6667, 0.5, 0.5086], ["C", 0.8333, 0.8333, 0.5086], ["C", 0.6667, 1.0, 0.5086], ["C", 0.8333, 0.3333, 0.5086], ["C", 0.0, 0.6667, 0.5086], ["C", 0.0, 0.1667, 0.5086], ["Si", 0.1667, 0.5, 0.4689], ["Si", 0.3333, 0.8333, 0.4689], ["Si", 0.1667, 1.0, 0.4689], ["Si", 0.3333, 0.3333, 0.4689], ["Si", 0.5, 0.6667, 0.4689], ["Si", 0.5, 0.1667, 0.4689], ["Si", 0.6667, 0.5, 0.4689], ["Si", 0.8333, 0.8333, 0.4689], ["Si", 0.6667, 1.0, 0.4689], ["Si", 0.8333, 0.3333, 0.4689], ["Si", 0.0, 0.6667, 0.4689], ["Si", 0.0, 0.1667, 0.4689], ["C", 0.1667, 0.6667, 0.4557], ["C", 0.3333, 0.0, 0.4557], ["C", 0.1667, 0.1667, 0.4557], ["C", 0.3333, 0.5, 0.4557], ["C", 0.5, 0.8333, 0.4557], ["C", 0.5, 0.3333, 0.4557], ["C", 0.6667, 0.6667, 0.4557], ["C", 0.8333, 0.0, 0.4557], ["C", 0.6667, 0.1667, 0.4557], ["C", 0.8333, 0.5, 0.4557], ["C", 0.0, 0.8333, 0.4557], ["C", 0.0, 0.3333, 0.4557], ["Si", 0.1667, 0.6667, 0.4161], ["Si", 0.3333, 0.0, 0.4161], ["Si", 0.1667, 0.1667, 0.4161], ["Si", 0.3333, 0.5, 0.4161], ["Si", 0.5, 0.8333, 0.4161], ["Si", 0.5, 0.3333, 0.4161], ["Si", 0.6667, 0.6667, 0.4161], ["Si", 0.8333, 0.0, 0.4161], ["Si", 0.6667, 0.1667, 0.4161], ["Si", 0.8333, 0.5, 0.4161], ["Si", 0.0, 0.8333, 0.4161], ["Si", 0.0, 0.3333, 0.4161], ["C", 1.0, 0.5, 0.403], ["C", 0.1667, 0.8333, 0.403], ["C", 0.0, 0.0, 0.403], ["C", 0.1667, 0.3333, 0.403], ["C", 0.3333, 0.6667, 0.403], ["C", 0.3333, 0.1667, 0.403], ["C", 0.5, 0.5, 0.403], ["C", 0.6667, 0.8333, 0.403], ["C", 0.5, 1.0, 0.403], ["C", 0.6667, 0.3333, 0.403], ["C", 0.8333, 0.6667, 0.403], ["C", 0.8333, 0.1667, 0.403], ["Si", 1.0, 0.5, 0.3633], ["Si", 0.1667, 0.8333, 0.3633], ["Si", 0.0, 0.0, 0.3633], ["Si", 0.1667, 0.3333, 0.3633], ["Si", 0.3333, 0.6667, 0.3633], ["Si", 0.3333, 0.1667, 0.3633], ["Si", 0.5, 0.5, 0.3633], ["Si", 0.6667, 0.8333, 0.3633], ["Si", 0.5, 1.0, 0.3633], ["Si", 0.6667, 0.3333, 0.3633], ["Si", 0.8333, 0.6667, 0.3633], ["Si", 0.8333, 0.1667, 0.3633], ["C", 0.1667, 0.6667, 0.3501], ["C", 0.3333, 0.0, 0.3501], ["C", 0.1667, 0.1667, 0.3501], ["C", 0.3333, 0.5, 0.3501], ["C", 0.5, 0.8333, 0.3501], ["C", 0.5, 0.3333, 0.3501], ["C", 0.6667, 0.6667, 0.3501], ["C", 0.8333, 0.0, 0.3501], ["C", 0.6667, 0.1667, 0.3501], ["C", 0.8333, 0.5, 0.3501], ["C", 0.0, 0.8333, 0.3501], ["C", 0.0, 0.3333, 0.3501], ["H", 0.1667, 0.6667, 0.3277], ["H", 0.3333, 0.0, 0.3277], ["H", 0.1667, 0.1667, 0.3277], ["H", 0.3333, 0.5, 0.3277], ["H", 0.5, 0.8333, 0.3277], ["H", 0.5, 0.3333, 0.3277], ["H", 0.6667, 0.6667, 0.3277], ["H", 0.8333, 0.0, 0.3277], ["H", 0.6667, 0.1667, 0.3277], ["H", 0.8333, 0.5, 0.3277], ["H", 0.0, 0.8333, 0.3277], ["H", 0.0, 0.3333, 0.3277], ["Si", 0.0071, 0.5119, 0.9977], ["Si", 0.1606, 0.8312, 0.003], ["Si", 0.9998, 0.0031, 0.9989], ["Si", 0.1645, 0.3307, 0.0007], ["Si", 0.3356, 0.6664, 0.0018], ["Si", 0.3292, 0.1658, 0.999], ["Si", 0.5029, 0.5036, 0.0027], ["Si", 0.6622, 0.836, 0.9992], ["Si", 0.4913, 0.996, 0.0001], ["Si", 0.6662, 0.3369, 0.998], ["Si", 0.8246, 0.6667, 0.0002], ["Si", 0.8313, 0.1657, 0.9982], ["C", 0.1686, 0.6681, 0.0143], ["C", 0.329, 0.0001, 0.0136], ["C", 0.1648, 0.1654, 0.0137], ["C", 0.3326, 0.4982, 0.0141], ["C", 0.4985, 0.8354, 0.0139], ["C", 0.499, 0.333, 0.0126], ["C", 0.6648, 0.6715, 0.0145], ["C", 0.8323, 0.0012, 0.0125], ["C", 0.663, 0.1663, 0.0115], ["C", 0.8347, 0.503, 0.0115], ["C", 0.9937, 0.8332, 0.0129], ["C", 0.9976, 0.3372, 0.0111], ["Si", 0.1666, 0.6663, 0.0533], ["Si", 0.333, 0.0004, 0.053], ["Si", 0.1663, 0.1662, 0.0528], ["Si", 0.3331, 0.4994, 0.0533], ["Si", 0.5002, 0.8341, 0.0531], ["Si", 0.4998, 0.3327, 0.0525], ["Si", 0.6668, 0.6681, 0.0534], ["Si", 0.8333, 0.0004, 0.0522], ["Si", 0.6662, 0.1667, 0.0519], ["Si", 0.8338, 0.5002, 0.052], ["Si", 0.9982, 0.8335, 0.0528], ["Si", 0.999, 0.3342, 0.0519], ["C", 0.1667, 0.5, 0.0659], ["C", 0.3333, 0.8333, 0.0659], ["C", 0.1667, 1.0, 0.0659], ["C", 0.3333, 0.3333, 0.0659], ["C", 0.5, 0.6667, 0.0659], ["C", 0.5, 0.1667, 0.0659], ["C", 0.6667, 0.5, 0.0659], ["C", 0.8333, 0.8333, 0.0659], ["C", 0.6667, 1.0, 0.0659], ["C", 0.8333, 0.3333, 0.0659], ["C", 0.0, 0.6667, 0.0659], ["C", 0.0, 0.1667, 0.0659], ["Si", 0.1667, 0.5, 0.1056], ["Si", 0.3333, 0.8333, 0.1056], ["Si", 0.1667, 1.0, 0.1056], ["Si", 0.3333, 0.3333, 0.1056], ["Si", 0.5, 0.6667, 0.1056], ["Si", 0.5, 0.1667, 0.1056], ["Si", 0.6667, 0.5, 0.1056], ["Si", 0.8333, 0.8333, 0.1056], ["Si", 0.6667, 1.0, 0.1056], ["Si", 0.8333, 0.3333, 0.1056], ["Si", 0.0, 0.6667, 0.1056], ["Si", 0.0, 0.1667, 0.1056], ["C", 0.1667, 0.6667, 0.1188], ["C", 0.3333, 0.0, 0.1188], ["C", 0.1667, 0.1667, 0.1188], ["C", 0.3333, 0.5, 0.1188], ["C", 0.5, 0.8333, 0.1188], ["C", 0.5, 0.3333, 0.1188], ["C", 0.6667, 0.6667, 0.1188], ["C", 0.8333, 0.0, 0.1188], ["C", 0.6667, 0.1667, 0.1188], ["C", 0.8333, 0.5, 0.1188], ["C", 0.0, 0.8333, 0.1188], ["C", 0.0, 0.3333, 0.1188], ["Si", 0.1667, 0.6667, 0.1584], ["Si", 0.3333, 0.0, 0.1584], ["Si", 0.1667, 0.1667, 0.1584], ["Si", 0.3333, 0.5, 0.1584], ["Si", 0.5, 0.8333, 0.1584], ["Si", 0.5, 0.3333, 0.1584], ["Si", 0.6667, 0.6667, 0.1584], ["Si", 0.8333, 0.0, 0.1584], ["Si", 0.6667, 0.1667, 0.1584], ["Si", 0.8333, 0.5, 0.1584], ["Si", 0.0, 0.8333, 0.1584], ["Si", 0.0, 0.3333, 0.1584], ["C", 1.0, 0.5, 0.1714], ["C", 0.1667, 0.8333, 0.1714], ["C", 0.0, 0.0, 0.1714], ["C", 0.1667, 0.3333, 0.1714], ["C", 0.3333, 0.6667, 0.1714], ["C", 0.3333, 0.1667, 0.1714], ["C", 0.5, 0.5, 0.1714], ["C", 0.6667, 0.8333, 0.1714], ["C", 0.5, 1.0, 0.1714], ["C", 0.6667, 0.3333, 0.1714], ["C", 0.8333, 0.6667, 0.1714], ["C", 0.8333, 0.1667, 0.1714], ["Si", 1.0, 0.5, 0.2111], ["Si", 0.1667, 0.8333, 0.2111], ["Si", 0.0, 0.0, 0.2111], ["Si", 0.1667, 0.3333, 0.2111], ["Si", 0.3333, 0.6667, 0.2111], ["Si", 0.3333, 0.1667, 0.2111], ["Si", 0.5, 0.5, 0.2111], ["Si", 0.6667, 0.8333, 0.2111], ["Si", 0.5, 1.0, 0.2111], ["Si", 0.6667, 0.3333, 0.2111], ["Si", 0.8333, 0.6667, 0.2111], ["Si", 0.8333, 0.1667, 0.2111], ["C", 0.1667, 0.6667, 0.2243], ["C", 0.3333, 0.0, 0.2243], ["C", 0.1667, 0.1667, 0.2243], ["C", 0.3333, 0.5, 0.2243], ["C", 0.5, 0.8333, 0.2243], ["C", 0.5, 0.3333, 0.2243], ["C", 0.6667, 0.6667, 0.2243], ["C", 0.8333, 0.0, 0.2243], ["C", 0.6667, 0.1667, 0.2243], ["C", 0.8333, 0.5, 0.2243], ["C", 0.0, 0.8333, 0.2243], ["C", 0.0, 0.3333, 0.2243], ["H", 0.1667, 0.6667, 0.2468], ["H", 0.3333, 0.0, 0.2468], ["H", 0.1667, 0.1667, 0.2468], ["H", 0.3333, 0.5, 0.2468], ["H", 0.5, 0.8333, 0.2468], ["H", 0.5, 0.3333, 0.2468], ["H", 0.6667, 0.6667, 0.2468], ["H", 0.8333, 0.0, 0.2468], ["H", 0.6667, 0.1667, 0.2468], ["H", 0.8333, 0.5, 0.2468], ["H", 0.0, 0.8333, 0.2468], ["H", 0.0, 0.3333, 0.2468], ["O", 0.8244, 0.5513, 0.7495], ["O", 0.1742, 0.3282, 0.9671], ["O", 0.3407, 0.6334, 0.7609], ["O", 0.7257, 0.1329, 0.8756], ["O", 0.0566, 0.9183, 0.7559], ["O", 0.2505, 0.5675, 0.6613], ["O", 0.6711, 0.3499, 0.8379], ["B", 0.3181, 0.3165, 0.7291], ["Mg", 0.3986, 0.8243, 0.7399], ["O", 0.1991, 0.678, 0.7293], ["B", 0.1421, 0.6986, 0.9527], ["O", 0.2556, 0.3904, 0.871], ["B", 0.6553, 0.8231, 0.7206], ["O", 0.3886, 0.1154, 0.7844], ["O", 0.2535, 0.8194, 0.6691], ["O", 0.8418, 0.1644, 0.6094], ["B", 0.1888, 0.0561, 0.8877], ["Mg", 0.8366, 0.4564, 0.6342], ["Mg", 0.4805, 0.5678, 0.7535], ["Mg", 0.2923, 0.9739, 0.9443], ["Mg", 0.459, 0.1466, 0.7406], ["B", 0.8908, 0.3763, 0.6835], ["Mg", 0.8413, 0.7282, 0.7336], ["Mg", 0.0909, 0.6861, 0.6942], ["O", 0.802, 0.9369, 0.7115], ["Mg", 0.1777, 0.4279, 0.6904], ["O", 0.3161, 0.3876, 0.9177], ["Mg", 0.2407, 0.2599, 0.8413], ["O", 0.6827, 0.3038, 0.7603], ["O", 0.7553, 0.3259, 0.6984], ["O", 0.5035, 0.4984, 0.6098], ["O", 0.3547, 0.3307, 0.6604], ["O", 0.8928, 0.3389, 0.6571], ["O", 0.1726, 0.8318, 0.6092], ["B", 0.6955, 0.4438, 0.7593], ["Mg", 0.4984, 0.313, 0.6312], ["B", 0.6558, 0.5801, 0.9526], ["Mg", 0.6522, 0.161, 0.9509], ["B", 0.6386, 0.8666, 0.9051], ["O", 0.0771, 0.2142, 0.9044], ["O", 0.5902, 0.1105, 0.8064], ["O", 0.6434, 0.5562, 0.9251], ["Mg", 0.4878, 0.5278, 0.8945], ["O", 0.584, 0.9656, 0.9116], ["O", 0.4447, 0.3334, 0.8332], ["B", 0.1218, 0.9126, 0.7318], ["Mg", 0.3435, 0.0165, 0.6864], ["O", 0.5311, 0.7282, 0.9063], ["B", 0.2047, 0.584, 0.7491], ["O", 0.7884, 0.6527, 0.9661], ["O", 0.6604, 0.7395, 0.7413], ["O", 0.1717, 0.3452, 0.6104], ["O", 0.419, 0.2819, 0.7205], ["Mg", 0.6695, 0.6457, 0.6334], ["Mg", 0.4115, 0.759, 0.6749], ["B", 0.9132, 0.846, 0.6223], ["O", 0.5436, 0.7071, 0.6511], ["O", 0.5483, 0.9233, 0.6463], ["O", 0.3464, 0.6587, 0.9681], ["O", 0.0039, 0.0134, 0.9645], ["Mg", 0.5488, 0.31, 0.8017], ["O", 0.2144, 0.0414, 0.9131], ["O", 0.786, 0.9337, 0.9045], ["Mg", 0.1702, 0.1787, 0.9417], ["Mg", 0.7236, 0.1391, 0.7711], ["O", 0.6557, 0.8338, 0.6096], ["B", 0.2187, 0.2132, 0.6655], ["O", 0.2677, 0.9769, 0.7269], ["O", 0.1476, 0.8162, 0.9686], ["Mg", 0.9049, 0.1113, 0.8798], ["Mg", 0.8291, 0.9821, 0.9461], ["O", 0.5019, 0.0166, 0.6062], ["B", 0.8052, 0.0718, 0.714], ["O", 0.4636, 0.0959, 0.6495], ["Mg", 0.7386, 0.2057, 0.8373], ["Mg", 0.0472, 0.2622, 0.7621], ["B", 0.7686, 0.5648, 0.6769], ["O", 0.0993, 0.2287, 0.6709], ["O", 0.7173, 0.6005, 0.6998], ["O", 0.6522, 0.8392, 0.9651], ["O", 0.9277, 0.1707, 0.8403], ["O", 0.6654, 0.3372, 0.9639], ["O", 0.5222, 0.5212, 0.9677], ["Mg", 0.2534, 0.0027, 0.6322], ["Mg", 0.8985, 0.4208, 0.7369], ["O", 0.0074, 0.4494, 0.7009], ["Mg", 0.3354, 0.4918, 0.951], ["O", 0.3382, 0.6715, 0.6087], ["O", 0.6588, 0.4817, 0.6567], ["O", 0.5049, 0.9972, 0.7633], ["O", 0.6145, 0.1959, 0.9126], ["B", 0.6409, 0.1023, 0.8981], ["O", 0.5318, 0.8162, 0.7111], ["O", 0.3342, 0.1711, 0.6082], ["O", 0.0826, 0.4556, 0.7558], ["O", 0.8725, 0.8356, 0.6491], ["O", 0.8982, 0.1895, 0.7922], ["O", 0.0252, 0.8323, 0.7097], ["O", 0.2343, 0.7528, 0.9309], ["O", 0.0094, 0.5214, 0.6103], ["O", 0.9992, 0.9746, 0.6088], ["B", 0.483, 0.0605, 0.7869], ["O", 0.1952, 0.0713, 0.6672], ["O", 0.1664, 0.072, 0.8625], ["O", 0.108, 0.1816, 0.8065], ["O", 0.8546, 0.1576, 0.7374], ["O", 0.5333, 0.1047, 0.7065], ["O", 0.3157, 0.1484, 0.9651], ["O", 0.5697, 0.4134, 0.8775], ["B", 0.6702, 0.1756, 0.6983], ["Mg", 0.4495, 0.8101, 0.9408], ["Mg", 0.5073, 0.4388, 0.6909], ["B", 0.5114, 0.0205, 0.6342], ["B", 0.9766, 0.1762, 0.8138], ["Mg", 0.9979, 0.2681, 0.6347], ["O", 0.8456, 0.7072, 0.6083], ["O", 0.4745, 0.987, 0.965], ["B", 0.2095, 0.3321, 0.8966], ["Mg", 0.34, 0.5098, 0.6311], ["O", 0.5815, 0.4562, 0.77], ["Mg", 0.1871, 0.0905, 0.7776], ["Mg", 0.983, 0.9469, 0.6812], ["O", 0.2153, 0.2447, 0.7494], ["O", 0.6715, 0.3488, 0.6089], ["O", 0.0455, 0.5597, 0.9634], ["O", 0.8186, 0.1497, 0.9638], ["B", 0.5632, 0.3665, 0.8506], ["B", 0.5799, 0.8229, 0.6339], ["O", 0.9051, 0.5947, 0.6702], ["Mg", 0.6459, 0.3877, 0.9132], ["O", 0.7442, 0.102, 0.6921], ["O", 0.3403, 0.4469, 0.7172], ["Mg", 0.1867, 0.6769, 0.6329]]}, "structure_after_r2scan": {"lattice_angstrom": [[9.228, 5.328, 0.0], [-9.228, 5.328, 0.0], [0.0, 0.0, 47.704]], "sites_fractional": [["Si", 0.0031, 0.503, 0.5757], ["Si", 0.1697, 0.8317, 0.5747], ["Si", 0.0005, 0.9967, 0.5736], ["Si", 0.1661, 0.3342, 0.5759], ["Si", 0.3348, 0.6672, 0.5746], ["Si", 0.333, 0.1666, 0.5741], ["Si", 0.5001, 0.4971, 0.5748], ["Si", 0.6646, 0.8351, 0.5741], ["Si", 0.5019, 0.0037, 0.5725], ["Si", 0.6683, 0.3338, 0.5746], ["Si", 0.8369, 0.6721, 0.5726], ["Si", 0.8354, 0.1668, 0.5757], ["C", 0.1685, 0.6665, 0.5613], ["C", 0.333, 0.0, 0.5608], ["C", 0.1651, 0.1664, 0.562], ["C", 0.3348, 0.4995, 0.5619], ["C", 0.5003, 0.8347, 0.5611], ["C", 0.5008, 0.3328, 0.5612], ["C", 0.6661, 0.6675, 0.5618], ["C", 0.8338, 0.9983, 0.5618], ["C", 0.67, 0.1687, 0.5611], ["C", 0.8353, 0.5028, 0.562], ["C", 0.0042, 0.8339, 0.5605], ["C", 0.001, 0.3352, 0.562], ["Si", 0.1668, 0.6663, 0.5219], ["Si", 0.3328, 0.9998, 0.5216], ["Si", 0.166, 0.1667, 0.522], ["Si", 0.3331, 0.4994, 0.5221], ["Si", 0.5, 0.8333, 0.5215], ["Si", 0.5, 0.333, 0.5218], ["Si", 0.666, 0.6665, 0.5217], ["Si", 0.8333, 0.9998, 0.5219], ["Si", 0.6677, 0.1674, 0.5218], ["Si", 0.8339, 0.5003, 0.522], ["Si", 0.0012, 0.8334, 0.5213], ["Si", 0.0003, 0.3339, 0.5224], ["C", 0.1667, 0.5, 0.5086], ["C", 0.3333, 0.8333, 0.5086], ["C", 0.1667, 1.0, 0.5086], ["C", 0.3333, 0.3333, 0.5086], ["C", 0.5, 0.6667, 0.5086], ["C", 0.5, 0.1667, 0.5086], ["C", 0.6667, 0.5, 0.5086], ["C", 0.8333, 0.8333, 0.5086], ["C", 0.6667, 1.0, 0.5086], ["C", 0.8333, 0.3333, 0.5086], ["C", 0.0, 0.6667, 0.5086], ["C", 0.0, 0.1667, 0.5086], ["Si", 0.1667, 0.5, 0.4689], ["Si", 0.3333, 0.8333, 0.4689], ["Si", 0.1667, 1.0, 0.4689], ["Si", 0.3333, 0.3333, 0.4689], ["Si", 0.5, 0.6667, 0.4689], ["Si", 0.5, 0.1667, 0.4689], ["Si", 0.6667, 0.5, 0.4689], ["Si", 0.8333, 0.8333, 0.4689], ["Si", 0.6667, 1.0, 0.4689], ["Si", 0.8333, 0.3333, 0.4689], ["Si", 0.0, 0.6667, 0.4689], ["Si", 0.0, 0.1667, 0.4689], ["C", 0.1667, 0.6667, 0.4557], ["C", 0.3333, 0.0, 0.4557], ["C", 0.1667, 0.1667, 0.4557], ["C", 0.3333, 0.5, 0.4557], ["C", 0.5, 0.8333, 0.4557], ["C", 0.5, 0.3333, 0.4557], ["C", 0.6667, 0.6667, 0.4557], ["C", 0.8333, 0.0, 0.4557], ["C", 0.6667, 0.1667, 0.4557], ["C", 0.8333, 0.5, 0.4557], ["C", 0.0, 0.8333, 0.4557], ["C", 0.0, 0.3333, 0.4557], ["Si", 0.1667, 0.6667, 0.4161], ["Si", 0.3333, 0.0, 0.4161], ["Si", 0.1667, 0.1667, 0.4161], ["Si", 0.3333, 0.5, 0.4161], ["Si", 0.5, 0.8333, 0.4161], ["Si", 0.5, 0.3333, 0.4161], ["Si", 0.6667, 0.6667, 0.4161], ["Si", 0.8333, 0.0, 0.4161], ["Si", 0.6667, 0.1667, 0.4161], ["Si", 0.8333, 0.5, 0.4161], ["Si", 0.0, 0.8333, 0.4161], ["Si", 0.0, 0.3333, 0.4161], ["C", 1.0, 0.5, 0.403], ["C", 0.1667, 0.8333, 0.403], ["C", 0.0, 0.0, 0.403], ["C", 0.1667, 0.3333, 0.403], ["C", 0.3333, 0.6667, 0.403], ["C", 0.3333, 0.1667, 0.403], ["C", 0.5, 0.5, 0.403], ["C", 0.6667, 0.8333, 0.403], ["C", 0.5, 1.0, 0.403], ["C", 0.6667, 0.3333, 0.403], ["C", 0.8333, 0.6667, 0.403], ["C", 0.8333, 0.1667, 0.403], ["Si", 1.0, 0.5, 0.3633], ["Si", 0.1667, 0.8333, 0.3633], ["Si", 0.0, 0.0, 0.3633], ["Si", 0.1667, 0.3333, 0.3633], ["Si", 0.3333, 0.6667, 0.3633], ["Si", 0.3333, 0.1667, 0.3633], ["Si", 0.5, 0.5, 0.3633], ["Si", 0.6667, 0.8333, 0.3633], ["Si", 0.5, 1.0, 0.3633], ["Si", 0.6667, 0.3333, 0.3633], ["Si", 0.8333, 0.6667, 0.3633], ["Si", 0.8333, 0.1667, 0.3633], ["C", 0.1667, 0.6667, 0.3501], ["C", 0.3333, 0.0, 0.3501], ["C", 0.1667, 0.1667, 0.3501], ["C", 0.3333, 0.5, 0.3501], ["C", 0.5, 0.8333, 0.3501], ["C", 0.5, 0.3333, 0.3501], ["C", 0.6667, 0.6667, 0.3501], ["C", 0.8333, 0.0, 0.3501], ["C", 0.6667, 0.1667, 0.3501], ["C", 0.8333, 0.5, 0.3501], ["C", 0.0, 0.8333, 0.3501], ["C", 0.0, 0.3333, 0.3501], ["H", 0.1667, 0.6667, 0.3277], ["H", 0.3333, 0.0, 0.3277], ["H", 0.1667, 0.1667, 0.3277], ["H", 0.3333, 0.5, 0.3277], ["H", 0.5, 0.8333, 0.3277], ["H", 0.5, 0.3333, 0.3277], ["H", 0.6667, 0.6667, 0.3277], ["H", 0.8333, 0.0, 0.3277], ["H", 0.6667, 0.1667, 0.3277], ["H", 0.8333, 0.5, 0.3277], ["H", 0.0, 0.8333, 0.3277], ["H", 0.0, 0.3333, 0.3277], ["Si", 0.0074, 0.5099, 0.9978], ["Si", 0.1606, 0.8293, 0.003], ["Si", 0.0006, 0.0012, 0.999], ["Si", 0.1651, 0.3292, 0.0003], ["Si", 0.3354, 0.6635, 0.0018], ["Si", 0.3297, 0.1639, 0.9992], ["Si", 0.503, 0.5017, 0.0025], ["Si", 0.6617, 0.8335, 0.9993], ["Si", 0.4911, 0.9934, 0.0004], ["Si", 0.6661, 0.3356, 0.9978], ["Si", 0.8251, 0.6651, 0.0001], ["Si", 0.8329, 0.1638, 0.9982], ["C", 0.1689, 0.6667, 0.0143], ["C", 0.3291, 0.9982, 0.0136], ["C", 0.1653, 0.1643, 0.0136], ["C", 0.3326, 0.4961, 0.014], ["C", 0.4982, 0.8331, 0.0139], ["C", 0.4994, 0.3317, 0.0125], ["C", 0.6648, 0.6696, 0.0144], ["C", 0.8326, 0.9991, 0.0124], ["C", 0.6638, 0.165, 0.0112], ["C", 0.8348, 0.5013, 0.0114], ["C", 0.9941, 0.8315, 0.0128], ["C", 0.9984, 0.3357, 0.0109], ["Si", 0.1669, 0.6661, 0.0533], ["Si", 0.3328, 0.9999, 0.053], ["Si", 0.1664, 0.166, 0.0527], ["Si", 0.3332, 0.4989, 0.0532], ["Si", 0.5, 0.8335, 0.0531], ["Si", 0.4997, 0.3324, 0.0525], ["Si", 0.6667, 0.6679, 0.0533], ["Si", 0.8333, 0.9998, 0.0522], ["Si", 0.6662, 0.1664, 0.0519], ["Si", 0.8338, 0.4999, 0.052], ["Si", 0.9981, 0.8331, 0.0527], ["Si", 0.9992, 0.3339, 0.0518], ["C", 0.1667, 0.5, 0.0659], ["C", 0.3333, 0.8333, 0.0659], ["C", 0.1667, 1.0, 0.0659], ["C", 0.3333, 0.3333, 0.0659], ["C", 0.5, 0.6667, 0.0659], ["C", 0.5, 0.1667, 0.0659], ["C", 0.6667, 0.5, 0.0659], ["C", 0.8333, 0.8333, 0.0659], ["C", 0.6667, 1.0, 0.0659], ["C", 0.8333, 0.3333, 0.0659], ["C", 0.0, 0.6667, 0.0659], ["C", 0.0, 0.1667, 0.0659], ["Si", 0.1667, 0.5, 0.1056], ["Si", 0.3333, 0.8333, 0.1056], ["Si", 0.1667, 1.0, 0.1056], ["Si", 0.3333, 0.3333, 0.1056], ["Si", 0.5, 0.6667, 0.1056], ["Si", 0.5, 0.1667, 0.1056], ["Si", 0.6667, 0.5, 0.1056], ["Si", 0.8333, 0.8333, 0.1056], ["Si", 0.6667, 1.0, 0.1056], ["Si", 0.8333, 0.3333, 0.1056], ["Si", 0.0, 0.6667, 0.1056], ["Si", 0.0, 0.1667, 0.1056], ["C", 0.1667, 0.6667, 0.1188], ["C", 0.3333, 0.0, 0.1188], ["C", 0.1667, 0.1667, 0.1188], ["C", 0.3333, 0.5, 0.1188], ["C", 0.5, 0.8333, 0.1188], ["C", 0.5, 0.3333, 0.1188], ["C", 0.6667, 0.6667, 0.1188], ["C", 0.8333, 0.0, 0.1188], ["C", 0.6667, 0.1667, 0.1188], ["C", 0.8333, 0.5, 0.1188], ["C", 0.0, 0.8333, 0.1188], ["C", 0.0, 0.3333, 0.1188], ["Si", 0.1667, 0.6667, 0.1584], ["Si", 0.3333, 0.0, 0.1584], ["Si", 0.1667, 0.1667, 0.1584], ["Si", 0.3333, 0.5, 0.1584], ["Si", 0.5, 0.8333, 0.1584], ["Si", 0.5, 0.3333, 0.1584], ["Si", 0.6667, 0.6667, 0.1584], ["Si", 0.8333, 0.0, 0.1584], ["Si", 0.6667, 0.1667, 0.1584], ["Si", 0.8333, 0.5, 0.1584], ["Si", 0.0, 0.8333, 0.1584], ["Si", 0.0, 0.3333, 0.1584], ["C", 1.0, 0.5, 0.1714], ["C", 0.1667, 0.8333, 0.1714], ["C", 0.0, 0.0, 0.1714], ["C", 0.1667, 0.3333, 0.1714], ["C", 0.3333, 0.6667, 0.1714], ["C", 0.3333, 0.1667, 0.1714], ["C", 0.5, 0.5, 0.1714], ["C", 0.6667, 0.8333, 0.1714], ["C", 0.5, 1.0, 0.1714], ["C", 0.6667, 0.3333, 0.1714], ["C", 0.8333, 0.6667, 0.1714], ["C", 0.8333, 0.1667, 0.1714], ["Si", 1.0, 0.5, 0.2111], ["Si", 0.1667, 0.8333, 0.2111], ["Si", 0.0, 0.0, 0.2111], ["Si", 0.1667, 0.3333, 0.2111], ["Si", 0.3333, 0.6667, 0.2111], ["Si", 0.3333, 0.1667, 0.2111], ["Si", 0.5, 0.5, 0.2111], ["Si", 0.6667, 0.8333, 0.2111], ["Si", 0.5, 1.0, 0.2111], ["Si", 0.6667, 0.3333, 0.2111], ["Si", 0.8333, 0.6667, 0.2111], ["Si", 0.8333, 0.1667, 0.2111], ["C", 0.1667, 0.6667, 0.2243], ["C", 0.3333, 0.0, 0.2243], ["C", 0.1667, 0.1667, 0.2243], ["C", 0.3333, 0.5, 0.2243], ["C", 0.5, 0.8333, 0.2243], ["C", 0.5, 0.3333, 0.2243], ["C", 0.6667, 0.6667, 0.2243], ["C", 0.8333, 0.0, 0.2243], ["C", 0.6667, 0.1667, 0.2243], ["C", 0.8333, 0.5, 0.2243], ["C", 0.0, 0.8333, 0.2243], ["C", 0.0, 0.3333, 0.2243], ["H", 0.1667, 0.6667, 0.2468], ["H", 0.3333, 0.0, 0.2468], ["H", 0.1667, 0.1667, 0.2468], ["H", 0.3333, 0.5, 0.2468], ["H", 0.5, 0.8333, 0.2468], ["H", 0.5, 0.3333, 0.2468], ["H", 0.6667, 0.6667, 0.2468], ["H", 0.8333, 0.0, 0.2468], ["H", 0.6667, 0.1667, 0.2468], ["H", 0.8333, 0.5, 0.2468], ["H", 0.0, 0.8333, 0.2468], ["H", 0.0, 0.3333, 0.2468], ["O", 0.8266, 0.5305, 0.7501], ["O", 0.1757, 0.326, 0.9667], ["O", 0.3405, 0.6117, 0.7617], ["O", 0.7286, 0.1221, 0.8768], ["O", 0.0574, 0.8969, 0.7571], ["O", 0.251, 0.5541, 0.6616], ["O", 0.6747, 0.3331, 0.8383], ["B", 0.32, 0.2961, 0.7296], ["Mg", 0.3994, 0.8024, 0.7407], ["O", 0.1998, 0.6573, 0.7301], ["B", 0.1442, 0.6961, 0.9529], ["O", 0.2625, 0.3773, 0.8707], ["B", 0.6553, 0.8021, 0.7212], ["O", 0.3919, 0.0961, 0.7851], ["O", 0.2535, 0.8041, 0.6697], ["O", 0.8396, 0.1618, 0.609], ["B", 0.2006, 0.0429, 0.8876], ["Mg", 0.8358, 0.4379, 0.6339], ["Mg", 0.4812, 0.5474, 0.7543], ["Mg", 0.297, 0.9707, 0.945], ["Mg", 0.4591, 0.1251, 0.7411], ["B", 0.8903, 0.3579, 0.6837], ["Mg", 0.8409, 0.7064, 0.7342], ["Mg", 0.092, 0.6668, 0.6945], ["O", 0.8012, 0.9161, 0.7121], ["Mg", 0.1789, 0.4124, 0.6903], ["O", 0.32, 0.376, 0.9177], ["Mg", 0.2478, 0.2441, 0.8417], ["O", 0.6856, 0.2835, 0.7612], ["O", 0.7535, 0.3042, 0.6983], ["O", 0.5027, 0.4926, 0.6097], ["O", 0.3555, 0.3135, 0.6613], ["O", 0.8942, 0.3233, 0.6573], ["O", 0.1722, 0.8279, 0.6092], ["B", 0.6982, 0.4233, 0.7601], ["Mg", 0.4976, 0.3072, 0.6306], ["B", 0.6572, 0.5755, 0.9526], ["Mg", 0.6534, 0.1565, 0.9524], ["B", 0.6383, 0.8525, 0.9049], ["O", 0.0823, 0.2017, 0.9037], ["O", 0.5933, 0.0897, 0.8072], ["O", 0.6452, 0.547, 0.9251], ["Mg", 0.4924, 0.5154, 0.8943], ["O", 0.581, 0.9492, 0.9111], ["O", 0.4509, 0.3206, 0.8333], ["B", 0.1218, 0.8924, 0.7327], ["Mg", 0.3427, 0.0009, 0.6866], ["O", 0.533, 0.7138, 0.9053], ["B", 0.2047, 0.5627, 0.7498], ["O", 0.7892, 0.6512, 0.966], ["O", 0.6606, 0.7188, 0.7421], ["O", 0.1697, 0.3401, 0.6102], ["O", 0.4216, 0.2629, 0.7209], ["Mg", 0.6703, 0.6369, 0.6333], ["Mg", 0.4122, 0.7464, 0.6746], ["B", 0.9119, 0.8397, 0.622], ["O", 0.5451, 0.6997, 0.6507], ["O", 0.5475, 0.9149, 0.6461], ["O", 0.3459, 0.6531, 0.9681], ["O", 0.0049, 0.0097, 0.9646], ["Mg", 0.5529, 0.2905, 0.8025], ["O", 0.2217, 0.0335, 0.9134], ["O", 0.7865, 0.9226, 0.905], ["Mg", 0.1721, 0.1731, 0.9425], ["Mg", 0.7257, 0.1169, 0.7718], ["O", 0.657, 0.8286, 0.6095], ["B", 0.2186, 0.1978, 0.6662], ["O", 0.2674, 0.9589, 0.7276], ["O", 0.1479, 0.8137, 0.9684], ["Mg", 0.9057, 0.0985, 0.8805], ["Mg", 0.8294, 0.9758, 0.9466], ["O", 0.5008, 0.0117, 0.6063], ["B", 0.8047, 0.0509, 0.7141], ["O", 0.4618, 0.086, 0.65], ["Mg", 0.7389, 0.1882, 0.8386], ["Mg", 0.0479, 0.2398, 0.7616], ["B", 0.7686, 0.5494, 0.6772], ["O", 0.1004, 0.2154, 0.6711], ["O", 0.7174, 0.5825, 0.7005], ["O", 0.6506, 0.8364, 0.965], ["O", 0.926, 0.1511, 0.8404], ["O", 0.6644, 0.3341, 0.9634], ["O", 0.5225, 0.518, 0.9674], ["Mg", 0.2554, 0.9993, 0.6316], ["Mg", 0.8994, 0.3999, 0.7375], ["O", 0.0063, 0.4304, 0.7013], ["Mg", 0.3365, 0.4879, 0.9503], ["O", 0.3379, 0.6671, 0.6087], ["O", 0.6583, 0.4715, 0.6568], ["O", 0.5064, 0.9759, 0.7641], ["O", 0.6122, 0.1804, 0.9135], ["B", 0.6407, 0.0885, 0.8991], ["O", 0.5319, 0.7951, 0.7117], ["O", 0.3331, 0.1668, 0.6081], ["O", 0.0828, 0.4336, 0.7563], ["O", 0.8727, 0.826, 0.6491], ["O", 0.9021, 0.1664, 0.7919], ["O", 0.0251, 0.8117, 0.7106], ["O", 0.2375, 0.7502, 0.9312], ["O", 0.0078, 0.517, 0.6101], ["O", 0.9956, 0.9702, 0.6089], ["B", 0.4861, 0.0406, 0.7877], ["O", 0.1932, 0.0551, 0.6679], ["O", 0.1834, 0.0565, 0.862], ["O", 0.1109, 0.1616, 0.8078], ["O", 0.8547, 0.1374, 0.7373], ["O", 0.5326, 0.0822, 0.7069], ["O", 0.3183, 0.1457, 0.9651], ["O", 0.5715, 0.3948, 0.8782], ["B", 0.6693, 0.154, 0.6983], ["Mg", 0.4533, 0.8078, 0.9421], ["Mg", 0.5077, 0.4213, 0.6912], ["B", 0.5105, 0.0124, 0.6342], ["B", 0.9786, 0.156, 0.8142], ["Mg", 0.9966, 0.249, 0.6346], ["O", 0.8441, 0.7029, 0.6079], ["O", 0.4754, 0.9832, 0.9652], ["B", 0.2152, 0.3199, 0.8963], ["Mg", 0.3384, 0.5034, 0.6301], ["O", 0.5841, 0.4356, 0.7706], ["Mg", 0.1892, 0.069, 0.7787], ["Mg", 0.9831, 0.9245, 0.6817], ["O", 0.217, 0.2221, 0.7499], ["O", 0.6699, 0.342, 0.6087], ["O", 0.0477, 0.5573, 0.9635], ["O", 0.8207, 0.1464, 0.9638], ["B", 0.5672, 0.3503, 0.8512], ["B", 0.5809, 0.8158, 0.6336], ["O", 0.9044, 0.5771, 0.6707], ["Mg", 0.6373, 0.3701, 0.9161], ["O", 0.7432, 0.0802, 0.6922], ["O", 0.3394, 0.4257, 0.7178], ["Mg", 0.1846, 0.6694, 0.6324]]}, "definitions": "The barrier for holes is the channel's valence edge less the insulator's, and that for electrons is the insulator's conduction edge less the channel's. By our own rule, the glass's valence edge passes over one filled level for every 20 anions, which in oxides usually puts it 0.2 to 0.7 eV under the highest, and with nitrogen can put it further. Its conduction edge passes over up to as many empty levels that are spread over fewer than ten atoms.", "run_times": ["r²SCAN and HSE06 on the channel's crystal (8 atoms): 8 s on 16 vCPUs (Intel Xeon).", "melt, quench and vibrations of the glass with PET-MAD, 6 runs (132 atoms): 3,853 to 4,611 s each on 4 vCPUs (AMD EPYC).", "r²SCAN relaxation of the glass in the DFT code, 6 runs (132 atoms): 146 to 517 s each on 16 vCPUs (AMD EPYC, Intel Xeon).", "levels of the glass in the DFT code, once with HSE06 and twice with dielectric-dependent PBE0, 6 runs (132 atoms): 343 to 592 s each on 16 vCPUs (Intel Xeon).", "melt and quench of the insulator on the channel with PET-MAD, 10 runs (301 atoms): 1,231 to 1,827 s each on 16 vCPUs (AMD EPYC).", "r²SCAN relaxation of the stack in the DFT code, 10 runs (397 atoms): 206 to 547 s each on 16 vCPUs (Intel Xeon)."]}